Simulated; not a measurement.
{"formula": "V2Ir2GeSi", "space_group": "Pm", "property": "refractive index and optical absorption", "method": {"name": "r²SCAN by independent particles, moved to HSE06's gap, without excitons, local fields, phonons or spin–orbit coupling", "program": "dft", "known_error": "In our tests on 54 crystals with direct gaps over 1.2 eV, it missed the refractive index measured below the gap by 3% on average, while Abbe numbers were about a quarter too high, and absorption near the edge was often only half the measured."}, "notes": ["If p, d or f levels of Ir form a band edge, spin–orbit coupling mixes them, which can brighten a weak or forbidden transition, though not one that parity forbids.", "The onsets share the error of HSE06's gap. In our tests on nine compounds of Pd, Pt or Ir without moments, none an oxide, fluoride or chloride, HSE06 missed the measured gap by 0.3 eV on average, either way.", "Coordinates of k are in the reciprocal axes of the conventional cell.", "The remaining notes are on the crystal's structure and ground state.", "In an intermetallic compound, boride, carbide or silicide of a transition metal, the gap in r²SCAN can be too wide as well as too narrow."], "caution": "Some of these results are doubtful; see the notes after them.", "structure": {"cell": {"a": 9.967, "b": 4.066, "c": 9.972, "beta": 109.44}, "sites": [["V", "1a", 0, 0, 0], ["V", "1a", 0.2478, 0, 0.7504], ["V", "1a", 0.4976, 0, 0.4963], ["V", "1a", 0.7503, 0, 0.2491], ["V", "1b", 0.124, 0.5, 0.3727], ["V", "1b", 0.3738, 0.5, 0.1236], ["V", "1b", 0.6251, 0.5, 0.875], ["V", "1b", 0.8726, 0.5, 0.6241], ["Ir", "1a", 0.0011, 0, 0.2465], ["Ir", "1a", 0.246, 0, 0.9994], ["Ir", "1a", 0.499, 0, 0.7491], ["Ir", "1a", 0.7437, 0, 0.4947], ["Ir", "1b", 0.1223, 0.5, 0.6287], ["Ir", "1b", 0.3727, 0.5, 0.3681], ["Ir", "1b", 0.6294, 0.5, 0.1278], ["Ir", "1b", 0.8776, 0.5, 0.8779], ["Ge", "1a", 0.4995, 0, 0.0001], ["Ge", "1a", 0.7495, 0, 0.749], ["Ge", "1a", 0.9978, 0, 0.4983], ["Ge", "1b", 0.3723, 0.5, 0.622], ["Si", "1a", 0.249, 0, 0.2478], ["Si", "1b", 0.1239, 0.5, 0.8756], ["Si", "1b", 0.6232, 0.5, 0.3726], ["Si", "1b", 0.8759, 0.5, 0.1248]], "relaxed_in": "r²SCAN", "starting_structure": "a calculated one from the Open Quantum Materials Database"}, "values": {"refractive_index_at_long_wavelengths": 4.5, "electronic_permittivity": 20.2, "refractive_index_at_589_nm": 7.88, "refractive_index_at_589_nm_by_polarisation": {"along b": 7.82, "at 34° from a": 7.88, "at 14° from c": 7.94}, "birefringence_at_long_wavelengths": 0.005, "birefringence_at_589_nm": 0.112, "abbe_number": null, "onset_of_direct_absorption_at_1_per_μm_eV": 1.97, "onset_above_band_gap_eV": 0.8, "onset_of_direct_absorption_at_10_per_μm_eV": 2.07, "direct_absorption_at_589_nm_per_μm": 24, "efficiency_of_an_ideal_solar_cell_0.5_μm_thick_by_direct_absorption_percent": 13.5}, "ground_state": {"method": "r²SCAN", "program": "dft", "energy_above_hull_meV_per_atom": 30, "magnetic_order": "none"}, "notes_on_the_results": {"notes": ["Every transition is moved up by 0.72 eV, which makes the least direct gap 1.50 eV, as in HSE06. The band gap in HSE06 is 1.17 eV, and without phonons nothing is absorbed between the two.", "The transition across r²SCAN's least direct gap, at a point near k = (0.08, 0, −0.09), is forbidden or nearly so: its Kane energy 2|p|²/m is under 0.01 eV. The first transition at that point whose mean Kane energy is 1 eV or more lies 0.62 eV higher.", "Direct absorption that is under 1 per μm, but can still matter in a thick piece, begins at the least direct gap of 1.50 eV.", "The polarisations' onsets lie close together: their spread, from where one reaches 1 per μm to where all do, is 0.03 eV.", "Up to 8 eV, the mean ε₂, smoothed by 0.1 eV, has peaks of 45 at 2.4 eV and 24 at 5.2 eV.", "Light of 589 nm lies above the direct gap, so the index there is the real part of a complex one, which we haven't tested and which can change fast with the wavelength. The mean index doesn't rise from 656 nm to 486, where it is 6.08 and 4.96, so it has no Abbe number.", "Sunlight (AM1.5G) offers 41.4 mA/cm² above the band gap of 1.17 eV, of which a film 500 nm thick on a mirror, with no reflection at its front, absorbs 17.2 by direct transitions. With only the radiative loss of a perfect absorber with that gap, a film's efficiency would be 13.5%. With so indirect a gap a real film also absorbs with a phonon's help, as silicon does, and could be far more efficient.", "Spin–orbit coupling, which is left out, narrows the least direct gap by 0.06 eV, and may move the onsets by as much."]}, "run_times": {"this_property": ["HSE06 single point with band energies (24 atoms, 48 k-points, bands at 7 k-points): 81 s on 32 vCPUs (AMD EPYC).", "r²SCAN single point with independent-particle optics (24 atoms, 84 k-points, 42-point k-mesh for the optics, 315 bands, k·p interpolation between the k-points): 1.8 min on 16 vCPUs (AMD EPYC).", "r²SCAN single point with independent-particle optics (24 atoms, 84 k-points, 1 k-point for the optics, 112 empty bands): 67 s on 16 vCPUs (AMD EPYC).", "Together these used 90 vCPU-minutes."]}}